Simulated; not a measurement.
{"formula": "Na3SiTe3", "space_group": "P2_1/c", "property": "electric field gradients and quadrupole couplings", "method": {"name": "r²SCAN+rVV10", "program": "dft", "known_error": "In our tests on 74 crystals, 83 quadrupole couplings of various elements lay typically 10% from the measured ones, and within 25% four times in five, though small ones can be far off."}, "notes": ["The gradients are for atoms at rest. Vzz is the tensor's principal value of largest size. A coupling is the size of eQVzz/h, for the isotope's tabulated quadrupole moment Q (Stone, IAEA, INDC(NDS)-0833, 2021). A site's number counts its element's sites in the structure's order.", "Spin–orbit coupling is left out, which can move the gradients at and beside Te. In our tests it moved some heavy elements' by next to nothing, and Bi's in Bi₂Se₃ by over half.", "The remaining notes are on the crystal's structure and ground state.", "The gap in r²SCAN+rVV10 is typically 20 to 30% too narrow, by our tests."], "caution": "Some of these results are doubtful; see the notes after them.", "values": {"sites": {"Na1": {"Vzz_1e21_V_per_m2": 0.75, "asymmetry": 0.84, "Vzz_axis": "at 87° to its shortest bond (to Te)", "isotope": "23Na", "quadrupole_coupling_size_MHz": 1.89, "highest_NQR_line_MHz": 1.05}, "Na2": {"Vzz_1e21_V_per_m2": -0.53, "asymmetry": 0.91, "Vzz_axis": "towards a neighbouring Te", "isotope": "23Na", "quadrupole_coupling_size_MHz": 1.34, "highest_NQR_line_MHz": 0.756}, "Na3": {"Vzz_1e21_V_per_m2": -1.07, "asymmetry": 0.31, "Vzz_axis": "towards a neighbouring Te", "isotope": "23Na", "quadrupole_coupling_size_MHz": 2.69, "highest_NQR_line_MHz": 1.37}, "Si": {"Vzz_1e21_V_per_m2": -2.54, "asymmetry": 0.11}, "Te1": {"Vzz_1e21_V_per_m2": 46.1, "asymmetry": 0.16}, "Te2": {"Vzz_1e21_V_per_m2": 45.5, "asymmetry": 0.09}, "Te3": {"Vzz_1e21_V_per_m2": 43.7, "asymmetry": 0.17}}}, "structure": {"cell": {"a": 8.765, "b": 12.671, "c": 8.837, "beta": 119.93}, "sites": [["Na", "4e", 0.0053, 0.1543, 0.4845], ["Na", "4e", 0.2284, 0.0601, 0.2049], ["Na", "4e", 0.4685, 0.7265, 0.7543], ["Si", "4e", 0.3527, 0.0088, 0.8863], ["Te", "4e", 0.165, 0.6242, 0.4287], ["Te", "4e", 0.2496, 0.1935, 0.8867], ["Te", "4e", 0.3472, 0.5265, 0.1042]], "relaxed_in": "r²SCAN+rVV10", "starting_structure": "a measured one from the Crystallography Open Database"}, "ground_state": {"method": "r²SCAN+rVV10", "program": "dft", "energy_above_hull_meV_per_atom": 4, "magnetic_order": "none"}, "notes_on_the_results": {"notes": ["Where the asymmetry is near 1, Vzz's sign and axis say little.", "The remaining notes are on the crystal's structure and ground state.", "Learned potentials relaxed some other structures of this formula and put them higher, and DFT didn't calculate them, so one may still be lower."]}, "run_times": {"this_property": ["r²SCAN+rVV10 single point with electric field gradients (28 atoms, 48 k-points): 29 s on 16 vCPUs (AMD EPYC)."]}}